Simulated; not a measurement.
{"formula": "Cu2MoO5", "space_group": "C2/m", "property": "Raman spectrum", "method": {"name": "harmonic modes at Γ, from force constants by displacements in r²SCAN", "program": "The DFT code, with our own scripts for the modes and their symmetries", "known_error": "In our tests on 11 magnets with a gap, ten of them with a U, half of 62 measured Raman lines were met within 1.2%, and nine in ten within 3.8%."}, "notes": ["Only a few kinds of bond are examined in naming a mode's motion, so it may also stretch others.", "The magnetic order has less symmetry than the atoms, and the modes are averaged over its domains, so any splitting that it causes is left out.", "Scattering by magnons is left out.", "The remaining notes are on the crystal's structure and ground state.", "r²SCAN can choose the wrong magnetic order, or give one to a crystal that really has none."], "caution": "The crystal's structure or ground state is in some doubt; see the notes after the results.", "values": {"lines_allowed_by_symmetry": 21, "strongest_line_cm-1": null, "strongest_line_percent_of_area": null, "strongest_line_efficiency_1e-9_per_cm_per_sr": null, "total_efficiency_1e-9_per_cm_per_sr": null, "lines": [{"frequency_cm-1": 64, "symmetry": "Bg", "kinetic_energy_and_motion": "O 54%, Mo 46%"}, {"frequency_cm-1": 89, "symmetry": "Ag", "kinetic_energy_and_motion": "Mo 61%, O 35%"}, {"frequency_cm-1": 110, "symmetry": "Bg", "kinetic_energy_and_motion": "Cu 94%"}, {"frequency_cm-1": 115, "symmetry": "Ag", "kinetic_energy_and_motion": "O 65%, Mo 31%"}, {"frequency_cm-1": 150, "symmetry": "Ag", "kinetic_energy_and_motion": "Cu 67%, Mo 17%, O 16%"}, {"frequency_cm-1": 178, "symmetry": "Bg", "kinetic_energy_and_motion": "O 100%"}, {"frequency_cm-1": 207, "symmetry": "Bg", "kinetic_energy_and_motion": "O 76%, Mo 20%"}, {"frequency_cm-1": 214, "symmetry": "Ag", "kinetic_energy_and_motion": "Cu 45%, O 38%, Mo 16%"}, {"frequency_cm-1": 262, "symmetry": "Ag", "kinetic_energy_and_motion": "Cu 45%, O 41%"}, {"frequency_cm-1": 315, "symmetry": "Ag", "kinetic_energy_and_motion": "O 91%"}, {"frequency_cm-1": 320, "symmetry": "Bg", "kinetic_energy_and_motion": "O 99%"}, {"frequency_cm-1": 348, "symmetry": "Ag", "kinetic_energy_and_motion": "O 86%"}, {"frequency_cm-1": 351, "symmetry": "Bg", "kinetic_energy_and_motion": "O 91%"}, {"frequency_cm-1": 371, "symmetry": "Ag", "kinetic_energy_and_motion": "O 84%"}, {"frequency_cm-1": 452, "symmetry": "Bg", "kinetic_energy_and_motion": "O 96%"}, {"frequency_cm-1": 457, "symmetry": "Ag", "kinetic_energy_and_motion": "O 91%"}, {"frequency_cm-1": 536, "symmetry": "Ag", "kinetic_energy_and_motion": "O 94%"}, {"frequency_cm-1": 760, "symmetry": "Bg", "kinetic_energy_and_motion": "O 79%, Mo 20%; stretches Mo–O"}, {"frequency_cm-1": 784, "symmetry": "Ag", "kinetic_energy_and_motion": "O 82%, Mo 18%; stretches Mo–O"}, {"frequency_cm-1": 886, "symmetry": "Ag", "kinetic_energy_and_motion": "O 81%, Mo 19%; stretches Mo–O"}, {"frequency_cm-1": 924, "symmetry": "Ag", "kinetic_energy_and_motion": "O 97%; stretches Mo–O"}], "optical_modes_by_where_symmetry_allows_them": {"Raman": "13Ag + 8Bg", "infrared": "10Au + 14Bu"}}, "structure": {"cell": {"a": 9.504, "b": 6.497, "c": 8.074, "beta": 121.23}, "sites": [["Cu", "4e", 0.25, 0.25, 0], ["Cu", "4i", 0.0578, 0, 0.1992], ["Mo", "4i", 0.4089, 0, 0.69], ["O", "4i", 0.1548, 0, 0.0345], ["O", "4i", 0.2584, 0, 0.4409], ["O", "4i", 0.319, 0, 0.8304], ["O", "8j", 0.0361, 0.2748, 0.7523]], "relaxed_in": "r²SCAN", "starting_structure": "a calculated one from the Open Quantum Materials Database"}, "ground_state": {"method": "r²SCAN", "program": "dft", "energy_above_hull_meV_per_atom": 31, "magnetic_order": "antiferromagnetic"}, "notes_on_the_results": {"notes": ["The lines' areas aren't calculated. The DFT code gives a magnet's only in a GGA, and in PBEsol without a U this one has no gap, or almost none.", "A separate calculation of its harmonic spectrum, by frozen waves, found no imaginary mode at its own wavevectors.", "The remaining notes are on the crystal's structure and ground state.", "In its magnetic order, a distortion shifts atoms by up to 0.02 Å, which is averaged out in the structure that is given.", "Without a U, the gap in r²SCAN of a compound with moments on an open d shell can be several times too narrow."]}, "run_times": {"this_property": ["r²SCAN finite-difference Γ-point phonons with their ground state (32 atoms, 60 k-points, spin-polarised): 26 min on 16 vCPUs (AMD EPYC).", "PBEsol single point (32 atoms, 24 k-points, spin-polarised): 22 s on 4 vCPUs (AMD EPYC).", "Together these used 6.9 vCPU-hours."]}}